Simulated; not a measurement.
{"formula": "C11H24BrNO2", "space_group": "P-1", "property": "refractive index and optical absorption", "method": {"name": "r²SCAN+rVV10 by independent particles, moved to HSE06's gap, without excitons, local fields, phonons or spin–orbit coupling", "program": "dft", "known_error": "In our tests on three crystals of molecules or rare-gas atoms the refractive index was 6 to 9% too high, partly because their relaxed cells are denser than the measured ones."}, "notes": ["The onsets rest on HSE06's gap, which is too narrow in such crystals, and leave out excitons, which lower a real edge and so take back much of that error, or reverse it. In our two tests, that gap lay 0.3 and 0.4 eV above the measured edge of absorption.", "Coordinates of k are in the reciprocal axes of the conventional cell.", "The remaining notes are on the crystal's structure and ground state.", "In a crystal of molecules, the gap in r²SCAN+rVV10 was typically 35 to 45% narrower than by G₀W₀ in our tests."], "caution": "Some of these results are doubtful; see the notes after them.", "structure": {"cell": {"a": 6.923, "b": 7.204, "c": 13.491, "alpha": 85.09, "beta": 86.07, "gamma": 79.95}, "sites": [["C", "2i", 0.0337, 0.2875, 0.3027], ["C", "2i", 0.0439, 0.2205, 0.4129], ["C", "2i", 0.0653, 0.2548, 0.0888], ["C", "2i", 0.0935, 0.8249, 0.7463], ["C", "2i", 0.2027, 0.916, 0.9026], ["C", "2i", 0.2049, 0.2359, 0.5741], ["C", "2i", 0.1947, 0.304, 0.4641], ["C", "2i", 0.263, 0.579, 0.8678], ["C", "2i", 0.3612, 0.3088, 0.6273], ["C", "2i", 0.3919, 0.9708, 0.8575], ["C", "2i", 0.4307, 0.7748, 0.4079], ["H", "2i", 0.0228, 0.5609, 0.7052], ["H", "2i", 0.0242, 0.9735, 0.745], ["H", "2i", 0.0369, 0.2809, 0.0099], ["H", "2i", 0.0601, 0.2764, 0.6119], ["H", "2i", 0.1009, 0.744, 0.5487], ["H", "2i", 0.0819, 0.0659, 0.4205], ["H", "2i", 0.0878, 0.0413, 0.8982], ["H", "2i", 0.1207, 0.3731, 0.1151], ["H", "2i", 0.1675, 0.1235, 0.1029], ["H", "2i", 0.1598, 0.4588, 0.4564], ["H", "2i", 0.1824, 0.266, 0.2683], ["H", "2i", 0.1927, 0.4708, 0.8408], ["H", "2i", 0.2399, 0.8148, 0.7098], ["H", "2i", 0.2224, 0.868, 0.9812], ["H", "2i", 0.2358, 0.0807, 0.5804], ["H", "2i", 0.2864, 0.5484, 0.9471], ["H", "2i", 0.3385, 0.2661, 0.425], ["H", "2i", 0.3418, 0.2746, 0.7076], ["H", "2i", 0.3398, 0.4637, 0.6165], ["H", "2i", 0.3216, 0.7263, 0.3663], ["H", "2i", 0.4012, 0.5896, 0.8262], ["H", "2i", 0.4027, 0.7364, 0.4871], ["H", "2i", 0.4087, 0.9291, 0.397], ["H", "2i", 0.5455, 0.166, 0.8719], ["O", "2i", 0.4199, 0.1238, 0.8993], ["O", "2i", 0.5015, 0.8905, 0.795], ["N", "2i", 0.1265, 0.7643, 0.8556], ["Br", "2i", 0.2032, 0.7035, 0.1605]], "relaxed_in": "r²SCAN+rVV10", "starting_structure": "a measured one from the Crystallography Open Database"}, "values": {"refractive_index_at_long_wavelengths": 1.6, "electronic_permittivity": 2.55, "refractive_index_at_589_nm": 1.61, "refractive_index_at_589_nm_by_polarisation": {"at 50° from c": 1.59, "at 38° from a": 1.62, "at 40° from c": 1.63}, "birefringence_at_long_wavelengths": 0.037, "birefringence_at_589_nm": 0.038, "abbe_number": 56, "onset_of_direct_absorption_at_1_per_μm_eV": 5.84, "onset_above_band_gap_eV": 0.03, "onset_of_direct_absorption_at_10_per_μm_eV": 5.94, "direct_absorption_at_589_nm_per_μm": 0, "efficiency_of_an_ideal_solar_cell_0.5_μm_thick_by_direct_absorption_percent": 0.0}, "ground_state": {"method": "r²SCAN+rVV10", "program": "dft", "energy_above_hull_meV_per_atom": 102, "magnetic_order": "none"}, "notes_on_the_results": {"notes": ["Every transition is moved up by 0.97 eV, which makes the least direct gap 5.82 eV, as in HSE06. That is also its band gap, to within 0.02 eV.", "The transition across r²SCAN+rVV10's least direct gap, at the zone-boundary point k = (0, 0.5, 0.5), is forbidden or nearly so: its Kane energy 2|p|²/m is under 0.01 eV. The first transition at that point whose mean Kane energy is 1 eV or more lies 1.89 eV higher.", "Some polarisation reaches 1 per μm at 5.82 eV, and at 5.95 eV all of them do, a spread of 0.13 eV. The first polarisation lies at 14° from c and the last at 23° from b, 69° apart.", "Up to 13 eV, the mean ε₂, smoothed by 0.1 eV, has peaks of 0.65 at 6.0 eV, 2.0 at 8.1 eV and 2.4 at 9.9 eV.", "Spin–orbit coupling, which is left out, narrows the band gap by 0.10 eV, and may move the onsets by as much.", "The remaining notes are on the crystal's structure and ground state.", "Its volume ends 8% smaller than in the measured structure from which it began. The calculation leaves out thermal and zero-point expansion."]}, "run_times": {"this_property": ["HSE06 single point with band energies (78 atoms, 8 k-points, bands at 5 k-points): 27 s on 32 vCPUs (AMD EPYC).", "r²SCAN+rVV10 single point with independent-particle optics (78 atoms, 32 k-points, 8-point k-mesh for the optics, 264 bands, k·p interpolation between the k-points): 1.8 min on 16 vCPUs (Intel Xeon).", "r²SCAN+rVV10 single point with independent-particle optics (78 atoms, 32 k-points, 1 k-point for the optics, 119 empty bands): 24 s on 16 vCPUs (AMD EPYC).", "Together these used 50 vCPU-minutes."]}}